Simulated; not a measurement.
{"material": "amorphous Ga₅₀In₂₇Sn₂₃ oxide", "nominal_atomic_percent": {"Ga": 19.12, "In": 10.33, "O": 61.76, "Sn": 8.8}, "how_its_cells_were_made": "The learned potential PET-MAD-S 1.6 cooled 6 melts of about 102 atoms (starting temperature 3400 to 4200 K) at 76 to 93 K/ps, with its pressure corrected to DFT's, to 45% of their starting temperature, and then to 300 K in a few ps. VASP, in r²SCAN+rVV10 without spin, then relaxed each glass's atoms and volume at 0 K. Springs kept the hot anions from pairing. So fast a quench leaves more disorder than a real glass has, and the composition may really crystallise or unmix.", "cell": "Number 1 of 6. One cell's values scatter about the glass's.", "atoms_in_the_cell": {"Ga": 19, "In": 11, "O": 63, "Sn": 9}, "structure": {"method": "A learned potential's quench, last relaxed in r²SCAN+rVV10 by our DFT code.", "cubic_cell_side_angstrom": 10.814, "positions_angstrom": {"Ga": [[4.09, 10.44, 7.73], [4.24, 4.29, 2.25], [6.22, 9.17, 5.81], [9.49, 9.47, 1.28], [4.54, 4.09, 6.56], [1.71, 2.73, 1.46], [8.7, 5.81, 10.78], [8.52, 10.59, 8.93], [10.21, 0.87, 6.63], [7.71, 4.26, 5.04], [0.51, 3.98, 9.92], [2.53, 9.04, 5.34], [5.15, 6.4, 4.32], [2.1, 6.46, 3.94], [0.44, 9.13, 8.45], [10.43, 8.07, 5.46], [4.86, 1.61, 2.67], [9.07, 10.24, 4.54], [3.16, 1.33, 5.23]], "In": [[3.68, 4.98, 9.81], [5.78, 6.97, 0.11], [6.71, 10.67, 0.92], [9.25, 1.97, 3.02], [10.7, 4.26, 5.83], [1.16, 7.04, 0.46], [5.47, 1.55, 9.29], [1.21, 10.09, 2.65], [8.52, 3.24, 8.46], [6.61, 1.57, 5.69], [8.41, 7.14, 8.17]], "O": [[5.75, 3.32, 2.66], [5.48, 10.63, 2.68], [4.8, 1.46, 4.53], [10.11, 6.75, 6.71], [0.07, 3.17, 2.28], [4.32, 9.22, 6.19], [9.55, 10.6, 10.59], [4.7, 5.93, 6.09], [7.92, 1.56, 1.49], [0.2, 0.19, 8.2], [10.29, 9.86, 5.91], [9.91, 10.59, 2.8], [8.9, 8.29, 4.41], [3.19, 7.2, 0.04], [5.55, 0.73, 7.33], [7.8, 9.08, 1.86], [2.76, 0.71, 6.94], [2.05, 4.2, 0.27], [1.48, 5.67, 5.56], [8.59, 1.2, 7.67], [1.47, 9.75, 9.96], [1.09, 8.17, 4.32], [5.74, 7.03, 2.21], [3.75, 5.4, 3.58], [0.53, 2.39, 6.52], [2.31, 10.68, 4.38], [10.05, 2.63, 9.9], [2.98, 9.49, 1.71], [10.56, 5.4, 0.23], [6.03, 8.22, 4.23], [9.07, 6.7, 1.92], [9.29, 9.01, 8.35], [3.08, 6.13, 8.12], [7.64, 2.65, 4.19], [3.05, 3.15, 5.87], [6.96, 5.79, 4.26], [8.8, 5.26, 9.0], [0.53, 7.34, 9.19], [6.24, 3.59, 6.26], [6.63, 7.92, 7.13], [7.34, 10.47, 5.28], [6.89, 10.74, 9.69], [6.83, 3.07, 9.68], [0.96, 4.48, 8.16], [1.61, 8.46, 6.96], [9.55, 4.72, 4.15], [9.63, 1.21, 4.9], [0.26, 8.64, 1.41], [3.52, 7.84, 4.05], [5.01, 4.77, 0.62], [1.75, 2.23, 9.55], [1.21, 0.98, 1.18], [8.24, 4.45, 1.17], [5.23, 9.0, 0.53], [3.82, 0.29, 9.51], [3.22, 2.69, 2.47], [1.17, 5.98, 2.45], [4.16, 8.78, 8.67], [5.33, 1.64, 0.7], [8.8, 4.04, 6.56], [5.48, 6.05, 9.1], [7.76, 7.31, 10.31], [4.0, 3.43, 8.32]], "Sn": [[4.67, 8.82, 2.59], [0.45, 0.81, 10.12], [3.38, 9.33, 10.48], [2.17, 2.57, 7.67], [7.65, 7.41, 3.11], [4.76, 7.2, 7.66], [6.77, 3.15, 0.9], [1.23, 6.45, 7.51], [10.18, 5.06, 2.31]]}}, "density": {"method": "The volume that VASP's r²SCAN+rVV10 gave after the learned potential's quench.", "known_error": "It was 4% from the measured density (root mean square) in 45 oxide glasses and dense films.", "g_per_cm3": 6.13}, "thermal_conductivity": {"method": "Calculated by the harmonic theory of Allen and Feldman, in r²SCAN+rVV10 without spin, by our plane-wave PAW DFT code. That relaxed the cell's atoms again at its volume, to 0.003 eV/Å, and found its force constants by perturbation theory, at 500 eV and Γ. They were interpolated to 4×4×4 wavevectors, with the long-ranged forces of the Born charges. A mode's diffusivity sums its couplings to the others by the heat flux, and we gave that sum's delta function a Gaussian's standard deviation of 1 meV, which is four spacings of the lower half of the modes. The modes have Bose–Einstein statistics, and the structure is frozen at every temperature. Anharmonicity, the long free paths of sound waves, any electrons' heat and a film's interfaces are left out.", "known_error": "It usually reads low, and it failed its check on films. For about 55 bulk oxide glasses at room temperature, it gave a median 0.8 of the measured value, and 0.65 to 1.1 for eight in ten. About a quarter of those were measured as diffusivities, which we multiplied by our own heat capacities. For 19 oxide and nitride films the median was 0.8 too, but that range was 0.5 to 1.6, and it predicted the changes between one laboratory's films no better than assuming none. In–Zn and In–Ga–Zn oxides read 0.45 to 0.75, and no oxide of Hf or Zr could be checked. Other temperatures are nearly unchecked, and the cold values can be much lower still, as Si₃N₄'s was at 100 K.", "at_300_k_w_per_m_k": 0.813, "along_x_y_and_z_at_300_k_w_per_m_k": [0.814, 0.799, 0.825], "by_temperature_w_per_m_k": {"100 K": 0.443, "150 K": 0.59, "200 K": 0.691, "250 K": 0.763, "300 K": 0.813, "400 K": 0.874, "500 K": 0.908, "600 K": 0.928}}, "dielectric_response": {"method": "Perturbation theory in r²SCAN+rVV10 by our DFT code, on a shifted 2×2×2 mesh, with the ions' part from the harmonic modes at Γ. One soft mode can dominate that part in a cell.", "known_error": "These weren't themselves checked against measurements. In 356 oxide cells both constants were a median 2% above those of a method in VASP, whose static constant erred by about 25% against measured oxides. That one was 1.6 to 1.8 times too high for five of nine films with much La or Zr, and only 0.4 to 0.6 of the four highest measured constants, those of Nb₂O₅, SrTa₂O₆, LaLuO₃ and a bismuth borate.", "electronic_dielectric_constant": 4.07, "static_dielectric_constant": 13.1, "mean_born_charges_e": {"Ga": 3.0, "In": 3.32, "O": -2.06, "Sn": 3.99}}, "run_times": ["r²SCAN+rVV10 relaxation, perturbation theory with a field and Allen–Feldman sums in our DFT code (102 atoms): 611 s on 16 vCPUs (AMD EPYC)."]}